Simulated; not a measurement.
{"formula": "PbTiF6", "space_group": "R-3m", "property": "spin–orbit splittings at the band edges", "method": {"name": "r²SCAN with spin–orbit coupling", "program": "dft", "known_error": "In our tests on 11 semiconductors with no atom heavier than tellurium, r²SCAN's split-off energies were typically 5% under the measured ones (in Carrier and Wei, arXiv:cond-mat/0403409), while its gaps are usually too narrow, and its spin splittings have had only one test against measurement (Sakano et al., arXiv:1205.3005)."}, "notes": ["The bands, and so the gap, were made self-consistent with spin–orbit coupling, with no atom moved.", "The crystal has an inversion, which with time reversal keeps every level twofold, so no band's spins are split.", "Coordinates of k are in the reciprocal axes of the conventional cell.", "The remaining notes are on the crystal's structure and ground state.", "The gap of a halide in r²SCAN is typically 25 to 35% too narrow, by our tests."], "structure": {"cell": {"a": 7.214, "c": 7.045}, "sites": [["Pb", "3a", 0, 0, 0], ["Ti", "3b", 0, 0, 0.5], ["F", "18h", 0.1191, 0.8809, 0.6605]], "relaxed_in": "r²SCAN", "starting_structure": "a guess, made by putting other elements into another crystal's structure, and relaxing or resizing it with learned potentials"}, "values": {"r²SCAN_gap_without_the_coupling_eV": 4.81, "r²SCAN_gap_with_the_coupling_eV": 4.72, "valence_top_at": "zone-boundary point k = (0, 1, 0.5)", "conduction_bottom_at": "zone-boundary point k = (0.5, 0, 0.5)", "valence_spin_splitting_meV": 0, "valence_spin_splitting_coefficient_α_eV_Å": 0, "conduction_split_off_energy_eV": 0.15, "conduction_spin_splitting_meV": 0, "conduction_spin_splitting_coefficient_α_eV_Å": 0}, "ground_state": {"method": "r²SCAN", "program": "dft", "energy_above_hull_meV_per_atom": 0, "magnetic_order": "none"}, "notes_on_the_results": {"notes": ["Without the coupling, the conduction edge at the zone-boundary point k = (0.5, 0, 0.5) has three levels within 190 meV. With it, the second pair of levels there lies 168 meV higher than the first, and the third 251 meV higher. That fits one threefold level which the crystal field has split, with a split-off energy of 154 meV, though the levels' orbitals weren't examined.", "Without the coupling, the valence edge isn't a threefold level that lies clear of the other bands, so it gets no split-off energy."]}, "run_times": {"this_property": ["r²SCAN+SOC single point with band energies (8 atoms, 100 k-points, with a search for the band edges over many further k-points): 14 s on 16 vCPUs (Intel Xeon)."]}}